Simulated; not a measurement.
{"formula": "RbTl2TaI8", "space_group": "P2/m", "property": "orbital make-up of the electronic states", "method": {"name": "r²SCAN+rVV10, with Löwdin's projections of the states", "program": "our DFT code", "known_error": "In our tests on 61 crystals, our DFT code and VASP agreed within 0.05 eV on a centre and 1 point on a share nine times in ten, but another choice of orbitals often changes a share by 10 to 60% of itself, and typically moves a centre by 0.1 eV, or by 0.3 for an early metal's d and 0.7 for a metal's p."}, "notes": ["Our DFT code projects the states on free atoms' orbitals, made orthogonal by Löwdin's method, and our own script averages over energy, so counts and shares are approximate.", "A shell's centre is the mean energy of the middle 80% of its filled states, over all its element's atoms, and its marks are the means around their 10% and 90% points. Its count includes its share of the bonds, so a formally empty shell has one too.", "Energies are from the valence-band top, and states are counted down to −17 eV. A shell may have gaps between its marks, so its centre is a mean and needn't be a level. Weight in a distant band can pull a mark far out, and the centre too.", "The shares of the highest filled and the lowest empty state are means over any states that are degenerate with them. Those within 0.3 eV can differ, since a flatter band nearby can outweigh that state.", "The rest of the states lies in shells that aren't named, such as most elements' outer s, or in no orbital, as between the atoms. Most metals' empty p shells aren't projected on, so their neighbours' counts and shares take in part of that weight.", "These states are calculated without spin–orbit coupling, which would split I 5p, Rb 4p, Ta 5d and Tl 6p.", "The remaining notes are on the crystal's structure and ground state.", "With spin–orbit coupling a gap in r²SCAN+rVV10 is usually too narrow, so it needn't be nearer the real one than the gap without."], "caution": "The crystal's structure or ground state is in some doubt; see the notes after the results.", "structure": {"cell": {"a": 6.831, "b": 10.245, "c": 7.856, "beta": 112.15}, "sites": [["Rb", "1a", 0, 0, 0], ["Tl", "2k", 0, 0.2297, 0.5], ["Ta", "1b", 0, 0.5, 0], ["I", "2m", 0.3253, 0, 0.7156], ["I", "2n", 0.23, 0.5, 0.7815], ["I", "4o", 0.2642, 0.3095, 0.2196]], "relaxed_in": "r²SCAN+rVV10", "starting_structure": "a calculated one from the Alexandria database"}, "values": {"filled_shells": {"Rb 4p": {"electrons_per_atom": 6.0, "centre_eV": -10.79, "lower_mark_eV": -10.8, "upper_mark_eV": -10.7}, "Tl 6s": {"electrons_per_atom": 1.9, "centre_eV": -4.35, "lower_mark_eV": -5.4, "upper_mark_eV": -0.5}, "Tl 6p": {"electrons_per_atom": 1.1, "centre_eV": null, "lower_mark_eV": null, "upper_mark_eV": -1.0}, "Ta 5d": {"electrons_per_atom": 3.6, "centre_eV": null, "lower_mark_eV": null, "upper_mark_eV": -1.5}, "I 5p": {"electrons_per_atom": 5.2, "centre_eV": -2.17, "lower_mark_eV": -4.1, "upper_mark_eV": -0.8}}, "shares_within_0.3_eV_of_the_valence_band_top_percent": {"I 5p": 73, "Tl 6s": 20, "Ta 5d": 4, "Tl 6p": 2, "the rest": 1}, "shares_within_0.3_eV_of_the_conduction_band_bottom_percent": {"Ta 5d": 70, "I 5p": 24, "Tl 6p": 2, "Tl 6s": 1, "the rest": 3}, "shares_of_the_highest_filled_state_percent": {"I 5p": 76, "Tl 6s": 23, "the rest": 1}, "shares_of_the_lowest_empty_state_percent": {"Ta 5d": 74, "I 5p": 18, "Tl 6p": 1, "the rest": 6}}, "ground_state": {"method": "r²SCAN+rVV10", "program": "our DFT code", "energy_above_hull_meV_per_atom": 57, "magnetic_order": "none"}, "notes_on_the_results": {"notes": ["Part of Tl 6p lies far down, among the s bands, which pull its lower mark down to −12.4 eV, and can pull its centre too, which comes out at −3.87 eV, so neither is given as a value.", "Part of Ta 5d lies far down, among the s bands, which pull its lower mark down to −7.9 eV, and can pull its centre too, which comes out at −3.48 eV, so neither is given as a value.", "The highest energy at which Rb 4p holds most of the states is −10.74 eV, with no empty range between that and the next filled states.", "The remaining notes are on the crystal's structure and ground state.", "The crystal's strongest bonds, judged by their lengths, formed layers before its relaxation, and now form a three-dimensional network.", "At its size, the gap in r²SCAN+rVV10 is typically 20 to 40% too narrow, by our tests, and can be under half the real one."]}, "run_times": {"this_property": ["Our DFT code, r²SCAN+rVV10 single point with density of states (12 atoms, 60 k-points, 432-point k-mesh for the density of states): 1.8 min on 16 vCPUs (Intel Xeon)."]}}